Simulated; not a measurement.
{"formula": "La2MnRh4Ge3", "space_group": "P-4m2", "property": "magnetic ground state among collinear orders", "method": {"name": "r²SCAN", "program": "dft", "known_error": "On metals of V to Ni other than oxides and halides in our tests, it told rightly whether a magnet has a net moment or is an antiferromagnet in 82 of 96, made strong magnets' net moments 14% too large on average, and gave moments to 13 of 22 that have no magnetic order. Its competing phases and elements may have used any of our builds. Put on one zero, their energies agreed within 0.13 meV per atom in nine of ten, but about one magnetic run in fifty ended in another state."}, "notes": ["The moments are spins alone, and a site's is that within a sphere whose radius is about 0.4 of its atom's shortest bond.", "Plain r²SCAN's moments in the antiferromagnetic metals that we tested were about right where the measured ones are large, but 1 to 2 μB too high where those are about 2 μB or less. Plain r²SCAN also gives moments, small or large, to many metals that have no magnetic order."], "caution": "Some of these results are doubtful; see the notes after them.", "values": {"magnetic_order": "antiferromagnetic", "kind_of_order_is_decided_in_this_method": true, "net_moment_μB_per_formula_unit": 0.0, "site_moments_μB": {"Mn": [3.77, -3.77]}, "list_of_orders": [{"order": "the ground state's order (spins opposed in all of the Mn–Mn pairs at 4.20 Å and all at 10.54 Å)", "energy_meV_per_magnetic_atom": -99}, {"order": "spins opposed in all of the Mn–Mn pairs at 4.20 Å and half at 10.54 Å", "energy_meV_per_magnetic_atom": -90}, {"order": "spins opposed in all of the Mn–Mn pairs at 4.20 Å and none at 10.54 Å", "energy_meV_per_magnetic_atom": -88}, {"order": "spins opposed in half of the Mn–Mn pairs at 4.20 Å and none at 10.54 Å", "energy_meV_per_magnetic_atom": -12.2}, {"order": "parallel spins", "energy_meV_per_magnetic_atom": 0}]}, "structure": {"cell": {"a": 4.224, "c": 10.419}, "sites": [["La", "2g", 0, 0.5, 0.2504], ["Mn", "1a", 0, 0, 0], ["Rh", "1c", 0.5, 0.5, 0.5], ["Rh", "1d", 0, 0, 0.5], ["Rh", "2g", 0, 0.5, 0.8672], ["Ge", "1b", 0.5, 0.5, 0], ["Ge", "2g", 0, 0.5, 0.6264]], "relaxed_in": "r²SCAN", "starting_structure": "a calculated one from the Alexandria database"}, "ground_state": {"method": "r²SCAN", "program": "dft", "energy_above_hull_meV_per_atom": 0}, "notes_on_the_results": {"notes": ["By their coarse meshes of k-points, the list's energies can be several meV off.", "Spins are opposed in all of the Mn–Mn pairs at 4.22 Å and in none at 5.97 Å. The spins form alternating (111) layers, 2.9 Å apart.", "This is the lowest state found from seven collinear starts. The list's distances and energies, per Mn, are from rougher runs with fewer k-points, on the structure relaxed from parallel spins. With the two compared states relaxed and with the full k-points, this state lies 121 meV per Mn below parallel spins. The list leaves out further states, from −7.4 up."]}}